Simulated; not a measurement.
{"formula": "Ca8Bi5P", "space_group": "I-4", "property": "band gap", "method": {"name": "HSE06, without phonons or spin–orbit coupling", "program": "dft", "known_error": "In our tests HSE06 closed several narrow gaps, of up to 0.3 eV, and an optical one of 0.75 eV. A zero can also be false where the real crystal has a lower symmetry."}, "caution": "The crystal's structure or ground state is in some doubt; see the notes after the results.", "structure": {"cell": {"a": 9.409, "c": 9.526}, "sites": [["Ca", "8g", 0.0694, 0.197, 0.3023], ["Ca", "8g", 0.074, 0.3307, 0.9612], ["Bi", "2a", 0, 0, 0], ["Bi", "8g", 0.1216, 0.2521, 0.6316], ["P", "2c", 0, 0.5, 0.25]], "relaxed_in": "r²SCAN+rVV10", "starting_structure": "a calculated one from the Alexandria database"}, "values": {"band_gap_eV": 0.0, "band_gap_with_spin_orbit_eV": null}, "ground_state": {"method": "r²SCAN+rVV10", "program": "dft", "energy_above_hull_meV_per_atom": 35, "band_gap_eV": 0.0, "band_gap_with_spin_orbit_eV": 0.0, "magnetic_order": "none"}, "notes_on_the_results": {"notes": ["HSE06 with spin–orbit coupling wasn't run, since so plain a metal would have no gap with it either.", "The remaining notes are on the crystal's structure and ground state.", "The ground state's Fermi level lies about 0.7 eV below a gap of about 1.2 eV, with 2 holes between them for every 14 atoms.", "Spin–orbit coupling takes the ground state's density of states at the Fermi level from 0.60 to 0.35 per eV per atom. So large a change may come from a sharp peak, and is then unreliable."]}, "run_times": {"this_property": ["HSE06 single point with band energies (14 atoms, 32 k-points, bands at 2 k-points): 41 s on 16 vCPUs (AMD EPYC)."]}}